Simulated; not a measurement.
{"formula": "Hf3N2", "space_group": "R-3c", "property": "relaxed structure and formation energy", "method": {"name": "r²SCAN", "program": "dft", "known_error": "On compounds other than oxides and halides in our tests, it missed measured formation enthalpies by 0.06 eV per atom and volumes by 1.6% on average. Its competing phases and elements may have used one too. Put on one zero, their energies agreed within 0.13 meV per atom in nine of ten, but about one magnetic run in fifty ended in another state."}, "notes": ["A learned potential took the relaxation's first steps, and DFT finished it. No distortion of lower symmetry was looked for, except any that an order of spins or orbitals brings, so the crystal may be unstable against one.", "The values with spin–orbit coupling rest on a further run, with no atom moved. All the others leave it out.", "The hull is built from a list of measured and predicted phases of these elements, in the same method. Most of those were relaxed by a learned potential and then loosely by DFT, which in a few left the potential's cell as it was.", "In our tests the cohesive energies of 22 transition metals missed by 0.4 eV per atom on average, and a compound carries its elements' errors in proportion.", "The states at the Fermi level are averaged over about 0.1 eV.", "The formation energy is relative to hcp Hf and N₂ molecules."], "values": {"formation_energy_eV_per_atom": -1.554, "energy_above_hull_meV_per_atom": 54, "cohesive_energy_eV_per_atom": 7.29, "band_gap_eV": 0.0, "states_at_fermi_level_per_eV_per_atom": 0.31, "unenhanced_sommerfeld_coefficient_mJ_per_K2_per_mol_of_atoms": 0.73, "density_g_per_cm3": 13.53, "volume_Å3_per_atom": 13.83, "magnetic_order": "none", "formation_energy_with_spin_orbit_eV_per_atom": -1.555, "band_gap_with_spin_orbit_eV": 0.0, "states_at_fermi_level_with_spin_orbit_per_eV_per_atom": 0.3, "dimensions_of_bonding": 3, "is_polar": false, "nearest_neighbours_Å": {"Hf–N": 2.24}, "neighbours": {"Hf": "4 N (2 at 2.24 and 2 at 2.27 Å) and 12 Hf (4 at 3.15, 4 at 3.18 and 4 at 3.25 Å)", "N": "6 Hf (3 at 2.24 and 3 at 2.27 Å)"}, "lowest_mixture_of_other_formulas": [{"formula": "Hf2N", "space_group": "Pnnm", "share_of_atoms": 0.6, "formation_energy_eV_per_atom": -1.355, "structure_is_from": "OQMD"}, {"formula": "HfN", "space_group": "P6_3/mmc", "share_of_atoms": 0.4, "formation_energy_eV_per_atom": -1.918, "structure_is_from": "OQMD"}], "energy_above_that_mixture_meV_per_atom": 26}, "structure": {"cell": {"a": 5.571, "c": 15.437}, "sites": [["Hf", "18e", 0.3265, 0, 0.25], ["N", "12c", 0, 0, 0.1621]], "relaxed_in": "r²SCAN", "before_relaxation": {"source": "a calculated one from the Alexandria database", "space_group": "R-3c", "cell": {"a": 5.583, "c": 15.509}, "sites": [["Hf", "18e", 0.3263, 0, 0.25], ["N", "12c", 0, 0, 0.1619]]}}, "notes_on_the_results": {"notes": ["Through its 4 N, Hf shares edges with 4 Hf, and corners with 12 Hf (Hf–N–Hf 90 to 176°).", "The crystal lies 54 meV per atom above another structure of this formula, one from the Materials Project in space group R-3m. That structure has a formation energy of −1.608 eV per atom and 13.9 Å³ per atom, and is listed with 5 atoms in its primitive cell. On its own mesh of k-points, that structure's gap is zero in r²SCAN.", "The HfN in the mixture lies 39 meV per atom below a measured form, which is in space group Fm-3m (COD 1539063).", "The relaxed crystal is itself among the listed phases, one built by analogy.", "No lower state came from starting with parallel spins."]}, "run_times": {"relaxation_and_ground_state": ["The learned potential PET-MAD, first guess at the structure, which DFT may not use (10 atoms): 15 s on 4 vCPUs (Intel Xeon).", "r²SCAN single point, 5 runs (10 atoms): from 9 s (245 k-points, light settings) to 21 s (9×9×9 k-mesh) on 4 vCPUs (AMD EPYC), summing to 71 s.", "r²SCAN relaxation (10 atoms, 320 k-points, 5 steps): 9 s on 16 vCPUs (AMD EPYC).", "r²SCAN single point with band energies (10 atoms, 7×7×7 k-mesh, bands at 189 k-points): 15 s on 16 vCPUs (AMD EPYC).", "r²SCAN single point with density of states (10 atoms, 196 k-points, 1,568-point k-mesh for the density of states): 11 s on 16 vCPUs (AMD EPYC).", "r²SCAN+SOC single point with density of states (10 atoms, 196 k-points, 1,568-point k-mesh for the density of states): 27 s on 16 vCPUs (AMD EPYC).", "Together these used 22 vCPU-minutes."]}}